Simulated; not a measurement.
{"formula": "YPd6In5", "space_group": "Cmmm", "property": "relaxed structure and formation energy", "method": {"name": "r²SCAN", "program": "dft", "known_error": "On alloys and other crystals with few anions or none in our tests, it missed measured formation enthalpies by 0.05 eV per atom and volumes by 1.5% on average. Its competing phases and elements may have used any of our builds. Put on one zero, their energies agreed within 0.13 meV per atom in nine of ten, but about one magnetic run in fifty ended in another state."}, "notes": ["A learned potential took the relaxation's first steps, and DFT finished it. No distortion of lower symmetry was looked for, except any that an order of spins or orbitals brings, so the crystal may be unstable against one.", "The hull is built from a list of measured and predicted phases of these elements, in the same method. Most of those were relaxed by a learned potential and then loosely by DFT, which in a few left the potential's cell as it was.", "In our tests the cohesive energies of 22 transition metals missed by 0.4 eV per atom on average, and a compound carries its elements' errors in proportion.", "The states at the Fermi level are averaged over about 0.1 eV.", "A label such as Pd1 counts that element's sites, in the structure's order.", "The formation energy is relative to hcp Y (ferromagnetic in r²SCAN, unlike the real metal; the moments lower that metal by about 40 meV per Y atom), fcc Pd (ferromagnetic in r²SCAN, unlike the real metal; the moments lower that metal by about 10 meV per Pd atom) and tetragonal In.", "Our list of phases has no other structure of this formula, so none was compared."], "structure": {"cell": {"a": 4.681, "b": 13.96, "c": 6.626}, "sites": [["Y", "2a", 0, 0, 0], ["Pd", "4l", 0, 0.5, 0.2617], ["Pd", "8n", 0, 0.1724, 0.2565], ["In", "2d", 0, 0, 0.5], ["In", "4i", 0, 0.3344, 0], ["In", "4j", 0, 0.3364, 0.5]], "relaxed_in": "r²SCAN", "before_relaxation": {"source": "a calculated one from the Alexandria database", "space_group": "Cmmm", "cell": {"a": 4.704, "b": 13.926, "c": 6.786}, "sites": [["Y", "2a", 0, 0, 0], ["Pd", "4l", 0, 0.5, 0.2589], ["Pd", "8n", 0, 0.1713, 0.2576], ["In", "2d", 0, 0, 0.5], ["In", "4i", 0, 0.3338, 0], ["In", "4j", 0, 0.3369, 0.5]]}}, "values": {"formation_energy_eV_per_atom": -0.663, "energy_above_hull_meV_per_atom": 18, "cohesive_energy_eV_per_atom": 4.06, "band_gap_eV": 0.0, "states_at_fermi_level_per_eV_per_atom": 0.33, "unenhanced_sommerfeld_coefficient_mJ_per_K2_per_mol_of_atoms": 0.77, "density_g_per_cm3": 9.98, "volume_Å3_per_atom": 18.04, "magnetic_order": "none", "dimensions_of_bonding": 3, "is_polar": false, "nearest_neighbours_Å": {"Pd–In": 2.78, "Y–Pd": 2.91}, "neighbours": {"Y": "8 Pd (4 at 2.91 and 4 at 2.95 Å) and 6 In (4 at 3.29 and 2 at 3.31 Å)", "Pd1": "6 In (2 at 2.78, 2 at 2.82 and 2 at 2.89 Å), 2 Y at 2.91 Å and 5 Pd (1 at 3.16 and 4 at 3.36 Å)", "Pd2": "7 In at 2.80 to 2.90 Å, 1 Y at 2.95 Å and 6 Pd at 3.19 to 3.40 Å", "In1": "8 Pd (4 at 2.82 and 4 at 2.90 Å), 4 In at 3.27 Å and 2 Y at 3.31 Å", "In2": "8 Pd (2 at 2.83 and 6 at 2.89 Å), 2 Y at 3.29 Å and 4 In (2 at 3.31 and 2 at 3.32 Å)", "In3": "8 Pd (2 at 2.78, 2 at 2.80 and 4 at 2.85 Å) and 6 In (2 at 3.27, 2 at 3.31 and 2 at 3.36 Å)"}, "lowest_mixture_of_other_formulas": [{"formula": "YPd3In2", "space_group": "Pnma", "share_of_atoms": 0.5, "formation_energy_eV_per_atom": -0.791, "structure_is_by_analogy": true}, {"formula": "Pd13In9", "space_group": "P-3m1", "share_of_atoms": 0.262, "formation_energy_eV_per_atom": -0.588, "structure_is_by_analogy": true}, {"formula": "Pd2In3", "space_group": "P-3m1", "share_of_atoms": 0.238, "formation_energy_eV_per_atom": -0.556, "structure_is_from": "the Materials Project"}], "energy_above_that_mixture_meV_per_atom": 18}, "notes_on_the_results": {"notes": ["The relaxed crystal is itself among the listed phases, one from Alexandria.", "No lower state came from starting with parallel spins."]}, "run_times": {"relaxation_and_ground_state": ["The learned potential PET-MAD, first guess at the structure, which DFT may not use (12 atoms): 14 s on 4 vCPUs (AMD EPYC).", "r²SCAN single point, 4 runs (12 atoms): from 12 s (144 k-points, light settings) to 20 s (144 k-points, spin-polarised, light settings) on 4 vCPUs (AMD EPYC), summing to 69 s.", "r²SCAN single point (12 atoms, 432 k-points): 9 s on 16 vCPUs (AMD EPYC).", "r²SCAN relaxation (12 atoms, 200 k-points, 5 steps): 12 s on 16 vCPUs (AMD EPYC).", "r²SCAN single point with band energies (12 atoms, 192 k-points, bands at 188 k-points): 14 s on 16 vCPUs (AMD EPYC).", "Together these used 15 vCPU-minutes."]}}